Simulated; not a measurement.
{"formula": "La2Ti2O7", "space_group": "P2_1", "property": "point defect", "of": {"defect": "Ti on La's site", "site": ["La", "2a", 0.3505, 0.5429, 0.8894]}, "method": {"name": "HSE06 supercell at one k-point, with the atoms relaxed from where r²SCAN left them after a search in PBEsol, and corrected for its size, with r²SCAN's changes of energy in a larger supercell of 176 atoms", "program": "VASP 6.6.1, with our DFT code for the band gap and the permittivities, and pydefect 0.10.1 for the correction", "known_error": "This sort of defect wasn't checked systematically, but donors' levels deeper than 0.1 eV were 0.3 eV from measured ones on average, and anion vacancies' 0.5 eV; those tests had no larger supercell and no relaxation in the hybrid."}, "notes": ["Only the nearest neighbours are listed, so longer bonds may be left out. An element's sites are numbered in the order in which the structure lists them.", "In such a compound of Ti, HSE06's gap may be too wide as well as too narrow, and the levels' depths err with it.", "The remaining notes are on the crystal's structure and ground state.", "In a wide-gap oxide of Ti, V, Nb, Ta, Mo or W, the gap in r²SCAN is typically 0 to 15% below the measured edge of absorption, by our tests."], "caution": "Some of these results are doubtful; see the notes after them.", "values": {"host_band_gap_eV": 4.56, "stable_charges": [1, 0], "further_charges_may_be_stable": true, "transition_levels": [{"charges": "+1/0", "above_valence_band_eV": 3.39, "below_conduction_band_eV": 1.17}], "capture_of_a_carrier": {"charge_before": 0, "captures": "hole", "zero_phonon_line_eV": 3.39, "relaxation_energy_eV": 1.43, "mean_phonon_energy_meV": 68, "huang_rhys_factor": 20.9, "classical_barrier_to_nonradiative_capture_eV": 0.68, "emission_peak_if_radiative_eV": 1.96, "emission_width_at_300_K_eV": 0.79}}, "structure": {"cell": {"a": 7.784, "b": 5.564, "c": 13.078, "beta": 98.57}, "sites": [["La", "2a", 0.1474, 0, 0.0819], ["La", "2a", 0.2267, 0.5906, 0.4026], ["La", "2a", 0.2792, 0.0963, 0.6148], ["La", "2a", 0.3505, 0.5429, 0.8894], ["Ti", "2a", 0.0318, 0.5845, 0.6193], ["Ti", "2a", 0.0775, 0.0533, 0.8225], ["Ti", "2a", 0.4168, 0.5491, 0.1741], ["Ti", "2a", 0.4726, 0.0858, 0.379], ["O", "2a", 0.0334, 0.3308, 0.5178], ["O", "2a", 0.0297, 0.8959, 0.686], ["O", "2a", 0.0864, 0.7929, 0.9076], ["O", "2a", 0.1033, 0.3861, 0.7266], ["O", "2a", 0.1216, 0.2734, 0.9303], ["O", "2a", 0.1741, 0.6319, 0.1952], ["O", "2a", 0.2233, 0.0508, 0.3924], ["O", "2a", 0.2733, 0.6612, 0.5932], ["O", "2a", 0.3274, 0.0217, 0.8084], ["O", "2a", 0.3834, 0.2782, 0.1028], ["O", "2a", 0.4033, 0.7633, 0.0611], ["O", "2a", 0.4381, 0.4001, 0.3154], ["O", "2a", 0.476, 0.3302, 0.5197], ["O", "2a", 0.4897, 0.8919, 0.2704]], "relaxed_in": "r²SCAN", "starting_structure": "a measured one from the Crystallography Open Database"}, "ground_state": {"method": "r²SCAN", "program": "our DFT code", "energy_above_hull_meV_per_atom": 0, "magnetic_order": "none"}, "notes_on_the_results": {"notes": ["Charges from +1 to −1 were calculated, in a supercell of 88 atoms whose images lie 9.6 Å apart. There, at one mean-value k-point, away from Γ, VASP relaxed 76 defect structures with PBEsol, and then, with r²SCAN, the best at each charge that the defect held. A relaxation stops, often at its first step in the second functional, once it is predicted to gain under 4 meV more in the first or 8 meV in the second, and that gain is counted. One that runs out of steps may have up to 50 meV left. The size correction (after Kumagai and Oba) uses a static permittivity of 39 to 93 by axis. Each of three sites of La had its own search through the charges. The numbers here are for the site La4, on which the defect costs least in r²SCAN, to within 0.05 eV, at a charge of 0. Of the four sites that La has, only three were calculated.", "VASP then relaxed the perfect cell and four of the defect's structures in HSE06, on the same lattice. The perfect cell's atoms moved by up to 0.03 Å, which gained 0.09 eV, and the defect's structures were given the same moves beforehand. The valence-band top is the perfect cell's highest level, moved by r²SCAN's step from its k-point to the true top. The gap of 4.56 eV is HSE06's by our DFT code on r²SCAN's structure, plus the 0.08 eV by which relaxing widened it at the cell's k-point.", "With r²SCAN, VASP also relaxed the states that are stable or nearly so in a larger supercell, of 176 atoms whose images lie 13.6 Å apart, and corrected them likewise. That changed their energies by −0.07 eV at +1 and −0.13 eV at 0. HSE06 wasn't run in that cell, and its energies at those charges are given the same changes.", "As the Fermi level rises through the gap, the defect's charge goes from +1 to 0. (+1/0) lies 3.39 eV above the valence-band top and 1.17 eV below the conduction-band bottom. No negative state was found to be stable in the gap (but no starting structure put a second electron into the first one's distortion).", "Counting from the valence-band top, the study from r²SCAN's energies, in HSE06's gap of 4.48 eV on r²SCAN's structure, has (+1/0) at 3.49 eV. That study's energy at a charge of 0 isn't plain r²SCAN's, whose self-interaction tends to spread a carrier. The trapped electron's energy is taken from its orbital, as calculated in the same structure without that carrier.", "At a charge of +1, it has 5 O at 1.85 to 2.44 Å, where La had 8 O at 2.44 to 2.85 Å (of which 4 O are now 3.14 to 4.04 Å away), and lies 1.2 Å off the site. At a charge of 0, with one unpaired electron and 95% of the atoms' spin on one Ti, it has 5 O at 1.97 to 2.37 Å, where La had 8 O at 2.44 to 2.85 Å (of which 4 O are now 2.88 to 3.86 Å away), and lies 1.0 Å off the site.", "At a charge of −1 it can rearrange, but the best such structure that was found misses being stable by 0.68 eV where it comes nearest: it has 6 O at 1.92 to 2.98 Å, where La had 8 O at 2.44 to 2.85 Å (of which 3 O are now 3.66 to 4.01 Å away), and lies 1.2 Å off the site.", "The defect's own relaxation in HSE06 gained 0.08 eV at +1, 0.03 eV at 0 and 0.17 eV at −1. With self-interaction taken out, the study in r²SCAN traps an electron 1.00 eV from the conduction-band bottom, at a charge of 0. Methods can differ by half an eV or more on such a carrier, even on one structure.", "At a charge of 0 the defect can capture a hole from the valence-band top, which frees 3.39 eV. The atoms then move, by 2.9 amu^½ Å in mass-weighted distance, and give 1.43 eV to phonons, so the emission peaks at 1.96 eV. Of that relaxation, 0.33 eV is the correction for the cell's size, mostly for the ions' polarisation beyond it. The motion and its forces are only those within the cell. By the forces that set off that motion, the phonons' mean energy is 68 meV, and so the Huang–Rhys factor is 21. That makes the band 0.73 eV wide at half its height in the cold, and 0.79 eV at 300 K. The two states' parabolas cross 0.68 eV up, which is the classical barrier to capture without light. Any error in HSE06's gap passes into these energies. Stiff modes rule the phonons' mean energy, so the Huang–Rhys factor is a lower bound. This isn't the light of a transition within Ti's own d or f shells, which wasn't calculated. In our one test, HSE06 put the emission of C in GaN 0.6 eV too low.", "At a charge of −1 at least one starting structure didn't settle, or rearranged the whole cell, and is left out. Where Ti has a partly filled d or f shell, its levels are less sure, since its starting structures and spins come from semilocal functionals, and a hybrid too can misplace such a shell.", "The levels on the other sites are only for information, and are from r²SCAN's energies in the first supercell, counted from HSE06's valence-band top. On La2 it costs 0.16 eV more in mid-gap, and has (+1/0) at 3.52 eV; (0/−1) at 4.17 eV. On La3 it costs 0.23 eV more in mid-gap, and has (+2/+1) at 0.71 eV; (+1/0) at 3.44 eV; (0/−1) at 4.22 eV."]}, "run_times": {"this_property": ["Our DFT code, r²SCAN single point (44 atoms, 18 k-points): 28 s on 4 vCPUs (Intel Xeon 6975P-C).", "Our DFT code, HSE06 single point with band energies (44 atoms, 12 k-points, bands at 7 k-points): 14 min on 16 vCPUs (AMD EPYC).", "Our DFT code, r²SCAN single point with band energies (44 atoms, 36 k-points, bands at 4 k-points): 53 s on 4 vCPUs (AMD EPYC 9R45).", "Our DFT code, r²SCAN DFPT Γ-point phonons, permittivity and Born charges with their ground state (44 atoms, 18 k-points, further k-points of its own for the field's response): 3.8 min on 16 vCPUs (AMD EPYC).", "Our DFT code, r²SCAN DFPT Γ-point phonons with their ground state (44 atoms, 72 k-points): 27 min on 16 vCPUs (AMD EPYC).", "pydefect, finite-size charge corrections, 80 runs: 2 to 5 s each on 4 vCPUs, summing to 3.3 min.", "Its runs, timed or not, include those on the perfect crystal, and the semilocal search for the defect's structures."]}}